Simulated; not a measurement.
{"formula": "BaSrAg2As2", "space_group": "P-3m1", "property": "Seebeck coefficient against doping and temperature", "of": {"carriers": "holes"}, "method": {"name": "Boltzmann equation at a constant relaxation time, on HSE06's bands with spin–orbit coupling, as our own script fitted them to its levels and r²SCAN's", "program": "The DFT code and BoltzTraP2 26.3.1", "known_error": "In our tests on 16 doped crystals with gaps under 1 eV in r²SCAN, it missed 66 measured coefficients by 20 μV/K in the median, and nine in ten by under 70. Our checks add no k-points between the lines that a note describes, so a value can occasionally be off by several times what they show, above all where many bands cross near an edge, as in a supercell."}, "notes": ["Each mass is that of one parabolic band with as many holes and the same conductivity or Seebeck coefficient. Those are of the holes alone, and count the undoped crystal's own among them.", "The values without an axis are for grains of all orientations side by side.", "While one sign of carrier conducts, the coefficient depends on how the relaxation time changes with energy, and not on its length. The second set of values has scattering in proportion to the density of states, which in doped crystals missed measurements by more, nearly always falling short, and sometimes had the wrong sign.", "Doping only moves the Fermi level in the static crystal's bands, which is crude at 10²¹ per cm³. Phonon drag and polarons are left out, and whether the crystal can be so doped or so heated isn't calculated."], "caution": "Some of these results are doubtful; see the notes after them.", "values": {"net_doping_per_cm3": [1e+18, 1e+19, 1e+20, 1e+21], "seebeck_coefficient_microvolt_per_K": {"300 K": [264, 125, 56, null], "600 K": [402, 231, 105, null], "900 K": [253, 294, 145, null]}, "seebeck_coefficient_with_scattering_by_density_of_states_microvolt_per_K": {"300 K": [182, 45, 24, null], "600 K": [290, 124, 47, null], "900 K": [196, 184, 70, null]}, "seebeck_coefficient_by_axis_microvolt_per_K": {"a": {"300 K": [262, 124, 56, null], "600 K": [401, 230, 106, null], "900 K": [246, 294, 146, null]}, "c": {"300 K": [292, 142, 53, null], "600 K": [419, 240, 97, null], "900 K": [331, 294, 129, null]}}, "conductivity_over_relaxation_time_1e18_per_ohm_m_s": {"300 K": [0.18, 1.4, 11, null], "600 K": [0.14, 1.3, 11, null], "900 K": [0.26, 1.2, 10, null]}, "conductivity_over_relaxation_time_by_axis_1e18_per_ohm_m_s": {"a": {"300 K": [0.26, 1.9, 15, null], "600 K": [0.19, 1.8, 15, null], "900 K": [0.36, 1.6, 14, null]}, "c": {"300 K": [0.038, 0.36, 3.1, null], "600 K": [0.035, 0.33, 2.9, null], "900 K": [0.062, 0.31, 2.7, null]}}, "undoped_seebeck_coefficient_microvolt_per_K": {"300 K": -192, "600 K": 125, "900 K": 124}, "undoped_seebeck_coefficient_with_scattering_by_density_of_states_microvolt_per_K": {"300 K": -578, "600 K": 14, "900 K": 120}, "undoped_seebeck_coefficient_by_axis_microvolt_per_K": {"a": {"300 K": -179, "600 K": 114, "900 K": 114}, "c": {"300 K": -337, "600 K": 265, "900 K": 254}}, "undoped_conductivity_over_relaxation_time_1e18_per_ohm_m_s": {"300 K": 2.4e-05, "600 K": 0.015, "900 K": 0.21}, "undoped_conductivity_over_relaxation_time_by_axis_1e18_per_ohm_m_s": {"a": {"300 K": 3.4e-05, "600 K": 0.021, "900 K": 0.29}, "c": {"300 K": 6e-06, "600 K": 0.0033, "900 K": 0.046}}, "undoped_carriers_of_each_sign_per_cm3": {"300 K": 51000000000000.0, "600 K": 7e+16, "900 K": 1.2e+18}, "fermi_level_below_the_valence_band_top_eV": {"300 K": [-0.01, 0.08, 0.26, null], "600 K": [-0.1, 0.04, 0.24, null], "900 K": [-0.17, -0.03, 0.21, null]}, "conductivity_mass_in_electron_masses": {"300 K": [0.15, 0.2, 0.25, null], "600 K": [0.2, 0.22, 0.26, null], "900 K": [0.23, 0.24, 0.27, null]}, "seebeck_mass_in_electron_masses": {"300 K": [0.16, 0.22, 0.41, null], "600 K": [0.25, 0.29, 0.41, null], "900 K": [0.33, 0.34, 0.42, null]}, "highest_power_factor_over_relaxation_time_1e10_W_per_m_K2_s": {"300 K": 3.6, "600 K": 12, "900 K": 22}, "doping_at_that_power_factor_per_cm3": {"300 K": 7e+19, "600 K": 1e+20, "900 K": 1e+20}, "seebeck_coefficient_at_that_power_factor_microvolt_per_K": {"300 K": 68, "600 K": 101, "900 K": 123}, "with_a_coefficient_of_at_least_100_microvolt_per_K": {"highest_power_factor_over_relaxation_time_1e10_W_per_m_K2_s": {"300 K": 2.9}, "doping_at_that_power_factor_per_cm3": {"300 K": 2e+19}, "seebeck_coefficient_at_that_power_factor_microvolt_per_K": {"300 K": 100}}, "gap_of_these_bands_eV": 0.52}, "structure": {"cell": {"a": 4.565, "c": 8.581}, "sites": [["Ba", "1a", 0, 0, 0], ["Sr", "1b", 0, 0, 0.5], ["Ag", "2d", "1/3", "2/3", 0.2671], ["As", "2d", "1/3", "2/3", 0.7402]], "relaxed_in": "r²SCAN+rVV10", "starting_structure": "a calculated one from the Open Quantum Materials Database"}, "ground_state": {"method": "r²SCAN+rVV10", "program": "dft", "energy_above_hull_meV_per_atom": 0, "magnetic_order": "none"}, "notes_on_the_results": {"notes": ["The bands are r²SCAN's, corrected by a fit to HSE06's own levels at 39 k-points. Near the edges the fit misses a point that is left out of it by about 6 meV, on average.", "The bands have a gap of 0.52 eV, against a gap of 0.26 eV in r²SCAN with spin–orbit coupling. HSE06 was made self-consistent on a thin k-mesh, which can widen a narrow gap by about 0.05 eV.", "Within 0.3 eV of their top, the valence bands have maxima at Γ (one valley) and at Γ (one valley, 0.13 eV lower).", "The sums count the calculated bands' states within 1.2 eV of the band edges, with BoltzTraP2's limit on the Fermi function's argument (fd._FD_XMAX) set to 60. For the second set, our script finds the mean squared velocity at each energy in bins of 0.005 meV, on up to eight randomly shifted k-meshes.", "BoltzTraP2 interpolated the bands from 377 k-points that symmetry leaves distinct, and misses further points near the edges by about 2 meV. The crystal's lattice planes lie up to 8.6 Å apart, so each k-point near a band edge was put on a line of 20 across the zone, at right angles to those planes. As a check, the sums were repeated with lines of half as many, and with a Fourier series that is smoother from one line to the next, each time with other random shifts. That changes the given tables of Seebeck coefficients and conductivities by 3% or less, with a coefficient's size taken as at least 86 μV/K and at most 500.", "The undoped crystal's own electrons and holes change the coefficient by 10 μV/K or more up to 10¹⁸ per cm³ at 900 K, and the second set's often at heavier doping and lower temperature too. Those values hang on the gap, and on giving electrons and holes the same relaxation time.", "The undoped values hang on the gap, and the coefficient above all on the assumption that electrons and holes have the same relaxation time. At 300 and 600 K they hold only for a perfect crystal, since a real one's defects can outnumber so few carriers.", "A null Seebeck coefficient at one doping is where the Fermi level would lie over 0.5 eV beyond the gap, which wasn't calculated.", "The highest power factor is sought among the dopings of 10¹⁷ to 10²¹ per cm³ that give the coefficient the carriers' own sign, and leave the Fermi level within 0.5 eV of the gap. At 300 K its coefficient is under 100 μV/K in size, so the carriers' own conduction of heat would leave a poor thermoelectric.", "The remaining notes are on the crystal's structure and ground state.", "In r²SCAN+rVV10, a gap as narrow as this crystal's is often half the real one, or less."]}, "run_times": {"this_property": ["r²SCAN single point, 2 runs (6 atoms): 4 s (75 k-points) and 11 s (320 k-points) on 4 vCPUs (AMD EPYC).", "r²SCAN single point with band energies, 2 runs (6 atoms, 196 k-points): 9 s (bands at 25 k-points) and 20 s (bands at 117 k-points) on 4 vCPUs (AMD EPYC).", "r²SCAN+SOC single point with band energies, 5 runs (6 atoms, 196 k-points): from 10 s (bands at 9 k-points) to 23 s (bands at 86 k-points) on 16 vCPUs (AMD EPYC), summing to 67 s.", "r²SCAN+SOC single point with band energies, 2 runs (6 atoms, 196 k-points, bands at 7 k-points): 18 s each on 4 vCPUs (AMD EPYC).", "Gaussian-process model of a hybrid's correction to the bands, 3 runs: 1 s each on 4 vCPUs (AMD EPYC), summing to 3 s.", "HSE06+SOC single point with band energies, 2 runs (6 atoms, 36 k-points, light settings): 64 s (bands at 18 k-points) and 86 s (bands at 14 k-points) on 16 vCPUs (AMD EPYC).", "r²SCAN+SOC single point with band energies, 2 runs (6 atoms, 196 k-points): 34 s (bands at 117 k-points) and 35 s (bands at 116 k-points) on 16 vCPUs (Intel Xeon).", "BoltzTraP2, band interpolation and Boltzmann transport, 3 runs (6 atoms, 7 bands): from 31 s to 43 s (both of those: 377 irreducible k-points) on 4 vCPUs (AMD EPYC), summing to 1.8 min.", "BoltzTraP2, band interpolation and search for valleys (6 atoms, 7 bands, 150 irreducible k-points): 15 s on 4 vCPUs (AMD EPYC).", "Together these used 90 vCPU-minutes."]}}